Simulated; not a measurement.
{"formula": "Sc2Te0.312S2.688", "space_group": "Fddd", "property": "random alloy", "of": {"alloy": "Sc2(Te1-xSx)3", "x": 0.896}, "method": {"name": "r²SCAN+rVV10 on a special quasirandom cell of 80 atoms, at 0 K and without the entropy of mixing; the gap is HSE06's without spin–orbit coupling, self-consistent on one k-point, plus what a dense mesh adds in the end members, and with degenerate band edges averaged", "program": "The DFT code, and icet 4.0 for the arrangement", "known_error": "In our tests on 150 semiconductors to which it gave 1 to 4 eV, HSE06 missed the measured gap by 0.3 eV on average, and was up to about 1 eV too narrow in ionic ones; in 15 alloys, mostly of tetrahedral semiconductors, its bowing was 0.2 eV off on average."}, "notes": ["The distances are means over each shared site's 4 nearest atoms.", "Te is spread evenly over 2 kinds of site, though real atoms may prefer one.", "Coordinates of k are in the reciprocal axes of the conventional cell."], "caution": "Some of these results are doubtful; see the notes after them.", "values": {"band_gap_eV": 1.5, "band_gap_with_spin_orbit_eV": 1.37, "gap_type": null, "valence_top_at": "Γ", "conduction_bottom_at": "zone-boundary point k = (0, 1, 0)", "least_direct_gap_eV": 1.51, "bowing_at_this_x_eV": 3.08, "bowing_with_spin_orbit_eV": 3.77, "end_members_gaps_in_this_structure_eV": {"Sc2Te3": 0.6, "Sc2S3": 1.92}, "mixing_energy_meV_per_atom": 20.8, "interaction_parameter_eV_per_shared_site": 0.371, "formation_energy_eV_per_atom": -2.113, "density_g_per_cm3": 3.27, "volume_Å3_per_atom": 21.9, "volume_above_vegards_law_percent": 0.2, "mean_nearest_neighbour_distances_Å": {"Sc–Te": 2.84, "Sc–S": 2.59}}, "structure": {"origin_choice": 2, "cell": {"a": 7.463, "b": 10.54, "c": 22.275}, "sites": [["Sc", "16g", 0.125, 0.125, 0.0414], ["Sc", "16g", 0.125, 0.125, 0.377], [{"Te": 0.104, "S": 0.896}, "16e", 0.3692, 0.125, 0.125], [{"Te": 0.104, "S": 0.896}, "32h", 0.1183, 0.3795, 0.5439]], "relaxed_in": "r²SCAN+rVV10", "starting_structure": "one between the relaxed Sc2Te3 and Sc2S3, both begun in the structure of Sc2Te3, which is a measured one from the Crystallography Open Database"}, "ground_state": {"method": "r²SCAN+rVV10", "program": "dft", "energy_above_hull_meV_per_atom": 21}, "notes_on_the_results": {"notes": ["The valence top is the mean of levels that lie up to 0.22 eV apart in this cell.", "The direct and indirect gaps are too close to tell which is the smaller.", "The gap with spin–orbit coupling is HSE06's, less the 0.13 eV that the coupling takes from r²SCAN+rVV10's gap in this cell.", "The structure is the supercell's average, in Sc2Te3's symmetry, and the atoms lie up to 0.37 Å from its sites. A learned potential took the relaxation's first steps, and DFT finished it.", "The formation energy is relative to hcp Sc (ferromagnetic in r²SCAN+rVV10, unlike the real metal; the moments lower that metal by about 40 meV per Sc atom), orthorhombic S₈ and trigonal Te."]}, "run_times": {"this_property": ["r²SCAN+rVV10 single point, 4 runs (20 atoms): from 9 s (25 k-points, spin-polarised, light settings) to 15 s (96 k-points) on 16 vCPUs (AMD EPYC), summing to 48 s.", "r²SCAN+rVV10 single point, 2 runs (20 atoms, 25 k-points): 12 s (light settings) and 15 s on 4 vCPUs (AMD EPYC).", "r²SCAN+rVV10 relaxation (20 atoms, 32 k-points, 5 steps): 15 s on 16 vCPUs (AMD EPYC).", "r²SCAN+rVV10 single point with band energies, 2 runs (20 atoms, 48 k-points): 13 s (bands at 18 k-points) and 22 s (bands at 63 k-points) on 16 vCPUs.", "r²SCAN+rVV10+SOC single point with band energies (20 atoms, 25 k-points, bands at 9 k-points): 26 s on 16 vCPUs (AMD EPYC).", "r²SCAN+rVV10+SOC single point with density of states (20 atoms, 32 k-points, 256-point k-mesh for the density of states): 72 s on 16 vCPUs (AMD EPYC).", "The learned potential PET-MAD, first guess at the structure, which DFT may not use (20 atoms): 10 s on 4 vCPUs (AMD EPYC).", "r²SCAN+rVV10 single point, 3 runs (20 atoms): from 20 s to 38 s (both of those: 32 k-points) on 4 vCPUs (Intel Xeon), summing to 88 s.", "r²SCAN+rVV10 single point (20 atoms, 96 k-points): 16 s on 16 vCPUs (Intel Xeon).", "r²SCAN+rVV10 relaxation, 2 runs (5 steps): 7 s (20 atoms, 24 k-points) and 1.8 min (80 atoms, 2×2×2 k-mesh) on 16 vCPUs.", "r²SCAN+rVV10 single point with band energies, 3 runs: from 4 s (20 atoms, 24 k-points, bands at 18 k-points) to 16 s (20 atoms, 24 k-points, bands at 53 k-points) on 16 vCPUs, summing to 28 s.", "r²SCAN+rVV10 single point with band energies, 3 runs (20 atoms): from 9 s (4 k-points, bands at 2 k-points) to 22 s (24 k-points, bands at 10 k-points) on 4 vCPUs (Intel Xeon), summing to 47 s.", "The learned potential PET-MAD, relaxations of the shaken end members, with the choice of their supercell (80 atoms): 31 s on 4 vCPUs (AMD EPYC).", "HSE06 single point with band energies, 2 runs (20 atoms, bands at 2 k-points): 35 s (32 k-points) and 39 s (48 k-points) on 32 vCPUs (Intel Xeon).", "HSE06 single point with band energies, 2 runs (20 atoms, 4 k-points, bands at 2 k-points): 13 to 89 s each on 16 vCPUs.", "icet and the learned potential PET-MAD, search for a special quasirandom structure, and its relaxation to start DFT from (80 atoms): 62 s on 4 vCPUs (AMD EPYC).", "r²SCAN+rVV10+SOC single point with band energies, 3 runs (bands at 2 k-points): from 6 s (20 atoms, 4 k-points) to 68 s (80 atoms, 1 k-point) on 16 vCPUs, summing to 89 s.", "HSE06 single point with unfolded bands (80 atoms, 1 k-point, bands at 2 k-points): 14 min on 16 vCPUs (Intel Xeon).", "Together these used 7.0 vCPU-hours.", "Of these, the runs added for a random alloy's supercell (methods run: r²SCAN+rVV10, a learned potential, HSE06, r²SCAN+rVV10+SOC) used 6.6 vCPU-hours.", "A calculation may also rest on runs that weren't added for it.", "Its runs, timed or not, include those on its pure end members."]}}